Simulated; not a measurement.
{"step": "Co(acac)2* → Co(CH3C(O)CHC(CH2)O)(acac)* + H*", "abbreviations": {"acac": "acetylacetonate, C5H7O2"}, "face": "CoAl(110)", "about": "Part of a network of reactions for the thermal atomic layer deposition of CoAl on itself. The slab was cut from the crystal at rev-vdW-DF2's lattice (a = 2.839 Å), and is 6.2 Å thick, with its lowest 50% of atoms held and Al and Co outermost. It's the face that NiAl and RhAl have lowest in rev-vdW-DF2, and its surface energy is 5% above that of CoAl's own lowest, (210), at the middle of the film's range of chemical potentials. In rev-vdW-DF2's tests of this slab with Cl, CO and an adatom, a finer k-mesh than the energies' moved an energy of adsorption by up to 0.02 eV (0.8%), a wider cell (where the site was the same) by 0.006 eV (0.3%), and more held layers by 0.04 eV (1.9%), where the percentages are of those energies' mean size. The clean slab has no moment in rev-vdW-DF2, but r²SCAN+rVV10 has a magnetic state that is 41 meV an atom lower, which isn't used.", "method": "Plane-wave PAW DFT in our DFT code. rev-vdW-DF2 made the structures and vibrations, from starts that learned potentials proposed, and r²SCAN+rVV10, optB88-vdW and RPBE are single points on those structures. optB88-vdW is close kin to rev-vdW-DF2, so their agreement shows little, and RPBE has no dispersion, so it binds large fragments too weakly. A star marks what is adsorbed. Each fragment is alone in its cell on a clean face, where a film that grows is crowded and rough. Energies are electronic, with no zero-point energy unless they say so. The slab is Al56Co56, with its lowest 56 atoms held, in a cell of 1.60 nm² by 27.5 Å, with a dipole correction. Its k-mesh is 2×2 shifted for structures and 2×2 shifted for energies, which are extrapolated from a Gaussian smearing of 0.2 eV. Each energy had a search for lower electronic states. rev-vdW-DF2's also tested for a magnet, and the other methods have spin only where it found one. Wavenumbers are with the slab held still, so by the reduced mass the stretch of a bond to one of its atoms is too low, by up to about half where that atom is much the lighter. Reactants and products are each at their lowest found, and apart, from runs that aren't among those timed here. For a metal complex that any cycle doses, a whole silane, H2, O2, O3 and N2O, that is only among the forms in which it lands from the gas. Free molecules and solids were relaxed in rev-vdW-DF2 too, in cells and meshes of their own, and each method has one cutoff for them and the slab. Atoms count as bonded within 1.22 times the sum of their covalent radii plus 0.1 Å, and hollows of different stacking aren't told apart.", "search": "The learned potential PET-MAD began 18 scans and 40 guesses with the bonds half made, and refined the lowest, which it also tried at 24 other places. Another learned potential climbed from 32 copies of the lowest tops. A second search began from a low pose of Co(acac)2* that DFT had relaxed. DFT tried 6 of the lowest paths, and a lower one may exist. Moves between sites and conformers are taken to be faster than the step. One calculator jumped between all these structures, which is the likely cause of any warning on its trajectory's energy.", "known_errors": ["Against 15 barriers of small molecules on Ru, Rh, Ir and NiAl, derived from measurements (three are those of functionals that match molecular beams, one of them RPBE), the mean absolute error was 0.41 eV (46% of the mean size) in rev-vdW-DF2, 0.50 (55%) in r²SCAN+rVV10, 0.35 (39%) in optB88-vdW and 0.16 (18%) in RPBE. On average rev-vdW-DF2 put the 7 from the gas 0.56 eV (77%) too low, the 5 splittings on the surface 0.29 eV (31%) too low and the 3 recombinations 0.28 eV (22%) too high. In rev-vdW-DF2, 29 differences between them of over 0.2 eV (0.87 on average) were 58% off, and 86% had the right sign. So rev-vdW-DF2 missed our pass mark (0.2 eV and 25%, with differences under 50% off and 85% right in sign). RPBE met it. Trends between faces are barely tested. No measured case had a halogen, a precursor or a large ligand, or was on Mo or a silicide.", "In all 26 whole reactions that were checked against tabulated enthalpies (of metal halides, carbonyls and RuO₄), all four methods put the way from the gaseous precursor to the film too far uphill, by a mean 1.6 to 1.9 eV a molecule (47% to 57% of the mean size). Their spread doesn't show this error, and how it's shared among the steps is unknown.", "A random 162 steps were searched again on PET-MAD alone, about three times as hard and from another seed. In rev-vdW-DF2 its top was over 0.1 eV lower (about 14% of a typical barrier) in 24, and that much higher in 11. Only 10 of the lower ones were converged saddles that lead to the products, and those were at most 0.5 eV lower.", "As a test of the program alone, VASP made r²SCAN+rVV10 single points on the same structures for 1099 steps of smaller fragments without spin. Its barriers differed from our DFT code's by a mean 0.004 eV (0.6% of their mean size), and by at most 0.03."], "outcome": "The top is a saddle that was converged on DFT's forces, with a negative curvature along its mode. DFT relaxations from its two sides gave the structures before and after it. Those could stop at 0.05 eV/Å, so either may be a shelf and no true minimum.", "top_above_the_reactants_eV": {"rev-vdW-DF2": 0.57, "r²SCAN+rVV10": 0.56, "optB88-vdW": 0.58, "RPBE": 0.63, "range": "0.07 eV, 12% of their mean size (0.02 eV without RPBE)"}, "top_above_the_free_molecule_eV": {"rev-vdW-DF2": -2.65, "r²SCAN+rVV10": -2.83, "optB88-vdW": -2.48, "RPBE": 0.85, "range": "3.68 eV, 167% of their mean size (0.35 eV without RPBE)", "signs": "differ, but only by RPBE's"}, "reaction_energy_eV": {"rev-vdW-DF2": -0.17, "r²SCAN+rVV10": -0.16, "optB88-vdW": -0.28, "RPBE": -0.62, "range": "0.46 eV, 150% of their mean size (0.12 eV without RPBE)", "signs": "agree"}, "rates": {"about": "By transition-state theory, at kT/h over the highest in free energy of the top and the two sides, with no tunnelling, diffusion or count of equivalent paths. Where two fragments meet, a constant is per site, and is to be multiplied by both coverages. The adsorbate's atoms vibrate harmonically on a rigid slab, with imaginary modes and those under 50 cm⁻¹ raised to that, which understates the entropy of what is loosely bound.", "°C": [200, 300, 400], "forward": {"rev-vdW-DF2_zero_point_change_to_the_top_eV": -0.18, "rev-vdW-DF2_prefactor_over_the_top_at_300_°C_per_s": "5.2e+12", "log10_rate_constant_per_s": {"rev-vdW-DF2": [8.5, 9.3, 9.9], "r²SCAN+rVV10": [8.7, 9.4, 10.0], "optB88-vdW": [8.4, 9.2, 9.8], "RPBE": [7.8, 8.7, 9.4], "range": [0.9, 0.7, 0.6], "range_without_RPBE": [0.3, 0.2, 0.2]}}, "backward": {"rev-vdW-DF2_zero_point_change_to_the_top_eV": -0.08, "rev-vdW-DF2_prefactor_over_the_top_at_300_°C_per_s": "6.2e+10", "log10_rate_constant_per_s": {"rev-vdW-DF2": [3.7, 5.0, 5.8], "r²SCAN+rVV10": [3.9, 5.1, 6.0], "optB88-vdW": [2.4, 3.9, 4.9], "RPBE": [-1.7, 0.4, 2.0], "range": [5.6, 4.7, 4.0], "range_without_RPBE": [1.5, 1.2, 1.1]}}, "from_the_gas": {"about": "Of an ideal gas that is trapped at every collision, and then either leaves or takes this step, on 15 sites a nm².", "collisions_per_site_and_s_at_10_Pa": [5000.0, 4600.0, 4200.0], "log10_chance_per_collision": {"rev-vdW-DF2": [0.0, 0.0, 0.0], "r²SCAN+rVV10": [0.0, 0.0, 0.0], "optB88-vdW": [0.0, 0.0, 0.0], "RPBE": [-17.1, -15.9, -14.9], "range": [17.1, 15.9, 14.9], "range_without_RPBE": [0.0, 0.0, 0.0]}}}, "in_rev-vdW-DF2": {"apart": {"Co(acac)2*": "Co to 2 Al and 2 Co; C to 1 Co (×4); O to 1 Co (×2); C to 1 Al and 1 Co; O to 1 Al; C to 1 Al; O to 2 Al and 1 Co", "Co(CH3C(O)CHC(CH2)O)(acac)*": "Co to 2 Al and 1 Co; C to 1 Co (×2); C to 1 Al and 1 Co (×2); O to 1 Al (×2)", "H*": "H to 2 Co"}, "along_the_path": {"before": {"eV_against_the_top_on_the_structures_mesh": -0.57, "parting_C2–H5_Å": 1.1, "bonded": "Co to 2 Al and 2 Co; C to 1 Co (×4); O to 1 Co (×2); C to 1 Al and 1 Co; O to 1 Al; C to 1 Al; O to 2 Al and 1 Co"}, "top": {"eV_against_the_top_on_the_structures_mesh": 0.0, "parting_C2–H5_Å": 1.52, "bonded": "Co to 2 Al and 1 Co; H to 1 Co; O to 1 Co (×2); C to 1 Co (×4); O to 1 Al; C to 1 Al; O to 1 Al and 1 Co"}, "after": {"eV_against_the_top_on_the_structures_mesh": -0.4, "parting_C2–H5_Å": 2.74, "bonded": "Co to 2 Al and 1 Co; H to 1 Co; O to 1 Co (×2); C to 1 Co (×3); C to 1 Al and 1 Co; O to 1 Al; C to 1 Al; O to 1 Al and 1 Co"}}, "at_the_top": {"bonds_to_the_slab_Å": {"Co1–Al(s)": [2.29, 2.54], "Co1–Co(s)": [2.57], "H5–Co(s)": [1.77], "O7–Co(s)": [1.99], "C8–Co(s)": [2.16], "C10–Co(s)": [2.08], "O15–Al(s)": [1.89], "C20–Al(s)": [2.44], "O21–Al(s)": [1.89], "O21–Co(s)": [1.96], "C22–Co(s)": [2.05], "C24–Co(s)": [2.25], "O29–Co(s)": [2.0]}, "own_bonds_Å": {"C2–C6": 1.41, "Co1–O7": 1.92, "C6–O7": 1.35, "C6–C8": 1.45, "C8–C10": 1.44, "C10–C11": 1.52, "Co1–O15": 1.98, "C10–O15": 1.41, "Co1–C20": 2.0, "C16–C20": 1.53, "C20–O21": 1.46, "C20–C22": 1.52, "C22–C24": 1.42, "C24–C25": 1.51, "Co1–O29": 1.9, "C24–O29": 1.39}, "bader_charge_e": -3.02, "bader_charges_e": {"Co1": 0.38, "C2": -0.08, "C6": 0.52, "O7": -1.08, "C8": -0.17, "C10": 0.35, "C11": 0.02, "O15": -1.23, "C16": 0.02, "C20": 0.19, "O21": -1.24, "C22": -0.18, "C24": 0.36, "C25": 0.02, "O29": -1.02}, "work_function_eV": {"clean": 5.01, "with_it": 4.16}, "d_band_centre_of_the_bonded_atoms_when_clean_eV": -0.72, "moment_of_the_cell_μB": 0.6, "largest_move_of_a_slab_atom_Å": 0.25, "wavenumbers_cm-1": "1005i 87 103 108 142 170 175 189 195 216 228 236 241 253 255 272 278 282 282 318 334 347 352 364 371 402 433 438 465 471 530 533 549 562 576 584 625 662 790 801 838 847 863 873 910 915 941 975 977 999 1000 1002 1015 1028 1066 1085 1109 1116 1209 1219 1268 1287 1335 1350 1351 1377 1396 1405 1410 1417 1425 1435 1438 1457 2901 2901 2911 2953 2964 2965 2967 3016 3020 3023 3036 3041 3130", "structure_Å": "Co1 0.00 0.00 1.73; C2 -1.66 3.71 2.64; H3 -1.37 4.67 3.08; H4 -2.59 3.27 3.02; H5 -2.27 4.22 1.35; C6 -0.64 2.83 2.24; O7 -1.05 1.60 1.84; C8 0.72 3.29 2.02; H9 0.92 4.25 2.51; C10 1.87 2.42 1.91; C11 3.05 2.74 2.81; H12 2.80 2.42 3.84; H13 3.28 3.82 2.81; H14 3.95 2.19 2.50; O15 1.68 1.03 1.85; C16 -1.84 -0.88 3.50; H17 -2.57 -1.60 3.91; H18 -0.94 -0.91 4.12; H19 -2.28 0.13 3.56; C20 -1.54 -1.24 2.05; O21 -2.80 -1.17 1.31; C22 -1.03 -2.66 1.89; H23 -1.60 -3.43 2.44; C24 0.39 -2.77 1.93; C25 1.10 -3.75 2.83; H26 0.59 -4.73 2.83; H27 1.10 -3.33 3.85; H28 2.16 -3.90 2.54; O29 1.08 -1.56 1.83; Al(s) 1.68 0.75 -0.02; Al(s) -0.78 -0.86 -0.24; Co(s) -0.81 1.57 -0.14; Co(s) -3.01 4.83 -0.13; Co(s) 1.56 3.27 0.04; Al(s) -3.04 -2.55 0.03; Co(s) -3.18 0.01 -0.20; Co(s) -0.62 -3.33 -0.01; Co(s) 1.60 -1.74 -0.09"}}, "notes": ["Whatever has over nine atoms other than H is in a wider cell than the rest. Each energy is taken against its own cell's clean slab.", "In RPBE the reactant lies above the free molecule at this structure, so that method's rates here mean little."], "doubts": ["Some of these results are doubtful; see the notes after them."], "notes_on_the_results": {"doubts": ["Co(acac)2* has a moment, but r²SCAN+rVV10 would make the whole slab a magnet. So that method ran without spin, and its energy includes rev-vdW-DF2's change with spin, of -0.01 eV.", "Co(acac)2* had the program's warning on its electronic state: unconfirmed state.", "Co(CH3C(O)CHC(CH2)O)(acac)* had the program's warning on its electronic state: unconfirmed nonmagnetic state.", "The top has a moment, but r²SCAN+rVV10 would make the whole slab a magnet. So that method ran without spin, and its energy includes rev-vdW-DF2's change with spin, of -0.00 eV.", "The top had the program's warning on its electronic state: unconfirmed state.", "Each method takes the free molecule at its own lowest spin, with 1 unpaired electron in rev-vdW-DF2, but 3 in r²SCAN+rVV10. On the surface they all began from rev-vdW-DF2's spin, so one that favours another may bind it too weakly, by up to several tenths of an eV."]}, "run_times": ["a search for a fragment's poses with the learned potential PET-MAD (141 atoms): 2,427 s on 16 vCPUs (AMD EPYC).", "a search for a step's saddles with the learned potential PET-MAD, 2 runs (141 atoms): 1,609 to 2,672 s each on 16 vCPUs (AMD EPYC, Intel Xeon).", "rev-vdW-DF2 search for a saddle and its ends in our DFT code, with the learned potential PET-MAD choosing the steps, 3 runs (141 atoms): 714 to 19,512 s each on 16 vCPUs (AMD EPYC).", "rev-vdW-DF2 relaxation of a slab in our DFT code (112 atoms): 90 s on 16 vCPUs (AMD EPYC).", "rev-vdW-DF2 single point on a slab in our DFT code, with a search for lower electronic states, 4 runs (112 to 141 atoms): 52 to 7,814 s each on 16 vCPUs (AMD EPYC, Intel Xeon).", "r²SCAN+rVV10 single point on a slab in our DFT code, with a search for lower electronic states, 2 runs (112 to 141 atoms): 224 to 274 s each on 16 vCPUs (AMD EPYC).", "optB88-vdW single point on a slab in our DFT code, with a search for lower electronic states, 2 runs (112 to 141 atoms): 51 to 8,126 s each on 16 vCPUs (AMD EPYC, Intel Xeon).", "RPBE single point on a slab in our DFT code, with a search for lower electronic states, 2 runs (112 to 141 atoms): 48 to 4,747 s each on 16 vCPUs (AMD EPYC, Intel Xeon).", "searches for saddles and their ends with a learned potential, and not DFT (141 atoms): 40 s on one shared H100.", "rev-vdW-DF2 force constants of an adsorbate by finite differences in our DFT code, 5 runs (141 atoms): 1,878 to 4,732 s each on 16 vCPUs (AMD EPYC, Intel Xeon)."]}